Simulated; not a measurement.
{"material": "amorphous SiO₂/largely crystalline HfO₂ with an oxide layer of 75% Th and 25% Al", "family": "dipole layers between amorphous silica and largely crystalline hafnia", "design": {"dopant": "Th", "codopant": "Al", "share": 25}, "added_cations_1e14_per_cm2": {"Al": 1.81, "Th": 5.44}, "method": "Learned potentials made this structure. NEP89 quenched the two films, and PET-MAD relaxed them, and then, with every mass set to 25 u, melted the middle of the stack at 5000 K, held it at 3200 K for 4.5 ps, cooled it to 1400 K in 9 ps and then to 100 K, and relaxed it. r²SCAN at 500 eV (PAW, Γ point, dipole correction) then relaxed it for up to 12 steps, towards 0.12 eV/Å. Atoms tagged 0 stayed where the potentials put them, and those tagged 2 moved as one body. The undoped stacks' and crystalline oxides' values were calculated beforehand in the DFT code, with the same PAW files. A threshold shift is the vacuum step of a blank, which is the same stack with a layer of HfO₂, less this stack's.", "check_against_measurements": "This method missed its check: for six elements, differences between mean shifts were 0.32 V off, where 0.25 was allowed and predicting no change gives 0.44. That supports a large change's direction, and not its size. The other quantities are unchecked. Measured with Al alone, in other stacks: +40 mV for each 10¹⁴/cm² (Suarez-Segovia et al., IEEE Electron Device Letters), and +0.12 V for 0.56 nm of its oxide (Zheng et al., IEEE Transactions on Electron Devices, 2022). No measured shift was compared for Th.", "limits": "There is no silicon channel, gate metal or fixed charge, and the layer was put at the interface by hand. The potentials have no explicit long-range electrostatics. PET-MAD's energies favour large dipoles more than r²SCAN's do, so it probably exaggerates differences between layers. The slab's free faces can set its gap. The melt's height is fixed by an assumed volume for each oxide, which the added thickness mostly repeats.", "note": "This is one small glass. Its step scatters from glass to glass by 0.6 to 1.2 V, depending on the layer, so only the mean of many is a prediction. A state's shares are as the DFT code divides it among the atoms, and another division would give other shares.", "zero_of_the_shifts": "The blank only adds HfO₂ to HfO₂, which should shift nothing, yet its vacuum step lies 0.26 ± 0.05 V from that of the stack with no layer, for an unknown cause. So the zero of these shifts is unsure by about that much, and those from the blank were mostly more negative than the measured ones. This layer's mean shift is negative from the blank and positive from the stack with no layer, so the calculation doesn't show which way it moves a threshold.", "threshold_shift_of_all_cells_V": {"mean": -0.252, "standard_error": 0.064, "cells": 127, "mean_from_the_stack_with_no_layer": 0.019}, "r2SCAN": {"vacuum_step_hafnia_less_silica_eV": -1.894, "slab_gap_eV": 4.086, "highest_filled_state_shares": {"Si": 0.01, "O": 0.94, "Hf": 0.02, "Th": 0.03, "Al": 0.0}, "lowest_empty_state_shares": {"Si": 0.0, "O": 0.39, "Hf": 0.61, "Th": 0.0, "Al": 0.0}, "threshold_shift_V": -0.127, "largest_force_left_eV_per_angstrom": 0.042, "dopants": {"Al": {"effective_coordination_number": 3.97, "oxygen_bond_angstrom": 1.765, "share_of_its_oxygens_on_Si": 0.75, "share_of_its_oxygens_on_Hf": 0.12}, "Th": {"effective_coordination_number": 4.9, "oxygen_bond_angstrom": 2.295, "share_of_its_oxygens_on_Si": 0.52, "share_of_its_oxygens_on_Hf": 0.41}}, "Si_O_Si_bridges": 38, "oxygens_on_one_Si": 20, "O_O_bonds": 0}, "structure_from_the_learned_potentials": {"cell_angstrom": [10.5, 10.5, 29.0], "elements": "Si O O Si O O Si O O O O O O O O O O O Si Si O Si O O O O Si Si O O Si O O Si Si O Si O Si Si O O O O Si Si O O O O O O O Si Si O O O Si Si Si O O Si O O O Si O O O Si O Hf Hf O Hf O O O Hf O O Hf O O O O O O Hf Hf Hf O O O O Hf O Hf Hf O O Hf Hf O O Hf O Hf Hf O Hf O Hf O Hf O O O O O Hf O O Hf O O O Hf O O O O O O O O O O O Hf O Hf Th Th O O O O O Th Al O Th O O O O O Th Th O O O Al O", "tags": "11011001011100100110111101100100010001010000011110010010001101101000101011122212211221222112121122221112122112222112111122112212112121122122111211111111111111111111111", "positions_angstrom": [[4.54, 9.594, 11.365], [3.422, 6.684, 9.649], [6.627, 9.704, 5.256], [9.523, 9.676, 13.606], [7.868, 2.726, 14.573], [6.718, 4.893, 7.449], [4.509, 2.993, 8.162], [5.872, 2.93, 9.007], [7.6, 8.615, 7.547], [7.514, 10.497, 9.677], [0.89, 4.125, 13.012], [7.061, 7.809, 9.939], [5.556, 5.339, 5.112], [1.045, 4.351, 5.773], [4.302, 9.917, 9.774], [8.348, 3.036, 8.113], [1.243, 9.675, 5.386], [7.502, 4.53, 10.121], [7.484, 3.725, 11.569], [0.204, 8.68, 6.163], [3.516, 8.365, 11.67], [6.89, 7.748, 11.569], [4.24, 0.406, 12.277], [1.443, 8.456, 10.111], [4.457, 6.346, 7.232], [6.022, 9.121, 11.856], [2.521, 7.454, 10.781], [7.862, 9.688, 6.332], [9.864, 2.401, 6.076], [7.587, 2.133, 11.599], [4.021, 10.445, 8.272], [7.293, 3.114, 5.664], [2.915, 6.08, 5.139], [0.74, 2.09, 9.513], [3.371, 5.82, 8.294], [4.822, 3.277, 6.583], [7.117, 3.914, 8.693], [9.801, 2.042, 10.239], [1.555, 5.878, 6.028], [5.643, 5.341, 13.212], [3.652, 4.265, 8.712], [3.831, 10.454, 5.152], [1.917, 5.953, 7.61], [3.85, 1.557, 8.362], [6.113, 4.17, 6.111], [3.928, 0.598, 13.875], [4.052, 5.174, 13.376], [2.72, 0.563, 16.812], [2.838, 10.005, 14.297], [1.891, 1.73, 6.005], [5.171, 9.845, 7.29], [1.841, 2.685, 10.554], [8.015, 0.734, 6.821], [0.844, 2.901, 6.509], [8.657, 4.053, 18.268], [9.223, 9.119, 5.654], [2.683, 10.059, 7.436], [0.941, 3.118, 8.123], [0.44, 9.4, 9.276], [7.872, 9.002, 9.171], [2.395, 0.167, 5.95], [1.796, 6.26, 11.613], [7.876, 4.321, 16.839], [8.362, 2.306, 6.642], [0.948, 0.45, 9.282], [4.749, 7.971, 5.233], [0.517, 7.113, 5.771], [4.431, 6.442, 5.618], [9.438, 9.007, 9.772], [0.293, 8.938, 7.77], [8.364, 7.527, 12.159], [5.069, 9.499, 5.691], [2.554, 8.89, 18.922], [8.631, 0.708, 18.152], [9.041, 7.425, 17.989], [3.585, 9.251, 22.068], [4.702, 7.502, 22.357], [6.067, 0.5, 23.83], [5.171, 9.229, 18.076], [3.583, 5.756, 22.069], [4.7, 0.501, 22.355], [6.416, 5.288, 14.65], [7.522, 7.266, 19.618], [7.366, 9.245, 23.458], [3.585, 2.254, 22.067], [10.443, 7.575, 19.934], [8.835, 5.748, 22.069], [6.111, 2.246, 21.871], [8.51, 0.495, 23.88], [0.126, 7.781, 16.968], [0.803, 5.583, 19.771], [2.117, 9.25, 23.462], [3.536, 4.069, 18.534], [3.261, 4.003, 23.881], [9.532, 2.638, 18.308], [10.166, 3.994, 20.321], [8.51, 3.994, 23.879], [4.7, 4.004, 22.355], [8.515, 7.497, 23.886], [7.362, 2.245, 23.456], [3.622, 0.214, 18.61], [5.284, 0.504, 14.869], [9.399, 5.632, 14.697], [2.114, 2.252, 23.457], [3.753, 7.42, 18.138], [0.818, 4.002, 23.831], [8.837, 9.245, 22.068], [0.776, 9.556, 19.66], [9.65, 5.415, 18.357], [9.954, 7.497, 22.36], [9.95, 3.997, 22.356], [0.866, 9.24, 21.878], [7.365, 5.746, 23.458], [10.079, 0.634, 20.241], [6.455, 9.12, 19.712], [3.266, 7.504, 23.888], [6.071, 2.144, 19.74], [4.969, 5.702, 18.194], [7.681, 0.56, 16.331], [4.974, 0.333, 20.225], [6.113, 9.243, 21.874], [6.073, 7.497, 23.831], [2.395, 2.402, 16.018], [4.975, 3.998, 20.197], [6.068, 4.0, 23.829], [2.114, 5.752, 23.461], [2.092, 0.725, 19.783], [0.861, 2.245, 21.873], [7.418, 0.485, 19.793], [0.823, 2.394, 19.666], [6.112, 5.747, 21.873], [10.27, 0.216, 14.648], [0.863, 5.746, 21.875], [10.479, 10.252, 17.927], [7.52, 4.184, 19.465], [3.261, 0.503, 23.88], [8.834, 2.244, 22.065], [4.97, 7.525, 20.167], [0.823, 7.496, 23.836], [0.819, 0.502, 23.831], [7.916, 9.19, 18.078], [6.203, 5.751, 19.794], [3.975, 3.604, 16.5], [9.951, 0.496, 22.356], [9.807, 2.445, 13.645], [10.068, 6.236, 12.777], [6.059, 4.026, 12.322], [3.341, 2.131, 14.08], [2.158, 3.978, 20.102], [4.401, 2.118, 18.575], [3.273, 7.944, 16.363], [2.761, 4.014, 12.048], [7.912, 5.584, 15.557], [0.082, 8.412, 13.654], [6.674, 9.236, 15.829], [6.96, 2.177, 17.964], [8.09, 9.209, 14.275], [1.827, 2.956, 17.92], [2.371, 5.962, 18.539], [5.966, 6.599, 12.246], [6.238, 2.608, 15.859], [1.391, 9.204, 15.769], [8.768, 4.338, 12.342], [7.704, 7.091, 16.498], [9.295, 0.143, 12.294], [8.536, 0.909, 10.801], [0.62, 2.723, 15.331]]}, "structure_after_r2SCAN": {"cell_angstrom": [10.5, 10.5, 29.0], "elements": "Si O O Si O O Si O O O O O O O O O O O Si Si O Si O O O O Si Si O O Si O O Si Si O Si O Si Si O O O O Si Si O O O O O O O Si Si O O O Si Si Si O O Si O O O Si O O O Si O Hf Hf O Hf O O O Hf O O Hf O O O O O O Hf Hf Hf O O O O Hf O Hf Hf O O Hf Hf O O Hf O Hf Hf O Hf O Hf O Hf O O O O O Hf O O Hf O O O Hf O O O O O O O O O O O Hf O Hf Th Th O O O O O Th Al O Th O O O O O Th Th O O O Al O", "tags": "11011001011100100110111101100100010001010000011110010010001101101000101011122212211221222112121122221112122112222112111122112212112121122122111211111111111111111111111", "positions_angstrom": [[4.388, 9.736, 11.365], [3.353, 6.693, 9.666], [6.627, 9.704, 5.256], [9.197, 9.91, 13.503], [7.608, 2.999, 14.363], [6.718, 4.893, 7.449], [4.509, 2.993, 8.162], [5.878, 2.921, 9.004], [7.6, 8.615, 7.547], [7.509, 10.619, 9.555], [0.612, 4.323, 12.781], [6.898, 8.001, 9.922], [5.556, 5.339, 5.112], [1.045, 4.351, 5.773], [4.25, 9.908, 9.757], [8.348, 3.036, 8.113], [1.243, 9.675, 5.386], [7.4, 4.688, 10.055], [7.275, 3.962, 11.521], [0.204, 8.68, 6.163], [3.422, 8.465, 11.693], [6.733, 7.979, 11.537], [4.02, 0.62, 12.13], [1.438, 8.609, 10.077], [4.457, 6.346, 7.232], [5.879, 9.343, 11.888], [2.457, 7.562, 10.75], [7.862, 9.688, 6.332], [9.864, 2.401, 6.076], [7.47, 2.373, 11.501], [4.021, 10.445, 8.272], [7.293, 3.114, 5.664], [2.915, 6.08, 5.139], [0.671, 2.147, 9.511], [3.371, 5.82, 8.294], [4.822, 3.277, 6.583], [7.117, 3.914, 8.693], [9.748, 2.216, 10.28], [1.555, 5.878, 6.028], [5.396, 5.578, 13.054], [3.652, 4.265, 8.712], [3.831, 10.454, 5.152], [1.917, 5.953, 7.61], [3.85, 1.557, 8.362], [6.113, 4.17, 6.111], [3.568, 0.965, 13.67], [3.821, 5.446, 13.256], [2.346, 1.039, 16.563], [2.417, 10.436, 14.052], [1.891, 1.73, 6.005], [5.171, 9.845, 7.29], [1.808, 2.667, 10.533], [8.015, 0.734, 6.821], [0.844, 2.901, 6.509], [8.229, 4.56, 18.084], [9.223, 9.119, 5.654], [2.683, 10.059, 7.436], [0.941, 3.118, 8.123], [0.35, 9.453, 9.255], [7.825, 9.085, 9.143], [2.395, 0.167, 5.95], [1.628, 6.442, 11.565], [7.494, 4.763, 16.632], [8.362, 2.306, 6.642], [0.756, 0.523, 9.22], [4.749, 7.971, 5.233], [0.517, 7.113, 5.771], [4.431, 6.442, 5.618], [9.372, 8.985, 9.75], [0.293, 8.938, 7.77], [8.181, 7.792, 12.17], [5.069, 9.499, 5.691], [2.07, 9.43, 18.599], [8.175, 1.216, 17.94], [8.604, 7.951, 17.816], [3.087, 9.811, 21.811], [4.205, 8.063, 22.099], [5.57, 1.06, 23.572], [4.724, 9.772, 17.855], [3.086, 6.316, 21.811], [4.202, 1.062, 22.097], [6.181, 5.549, 14.478], [7.041, 7.806, 19.429], [6.868, 9.805, 23.2], [3.087, 2.814, 21.809], [9.952, 8.118, 19.727], [8.338, 6.309, 21.811], [5.614, 2.806, 21.613], [8.012, 1.056, 23.622], [-0.283, 8.287, 16.863], [0.344, 6.12, 19.52], [1.62, 9.81, 23.204], [3.076, 4.615, 18.25], [2.763, 4.564, 23.623], [9.099, 3.15, 18.102], [9.687, 4.538, 20.068], [8.012, 4.554, 23.621], [4.202, 4.564, 22.097], [8.017, 8.057, 23.628], [6.865, 2.805, 23.198], [3.171, 0.75, 18.384], [4.883, 0.928, 14.687], [9.149, 6.081, 14.657], [1.617, 2.812, 23.199], [3.324, 7.942, 17.915], [0.321, 4.562, 23.573], [8.339, 9.805, 21.81], [0.316, 10.095, 19.39], [9.19, 5.939, 18.137], [9.456, 8.057, 22.103], [9.452, 4.557, 22.098], [0.368, 9.8, 21.62], [6.867, 6.306, 23.2], [9.598, 1.167, 19.991], [5.996, 9.664, 19.488], [2.769, 8.064, 23.63], [5.608, 2.698, 19.48], [4.54, 6.245, 17.937], [7.21, 1.018, 16.148], [4.497, 0.885, 19.99], [5.616, 9.804, 21.616], [5.575, 8.057, 23.573], [2.017, 2.872, 15.802], [4.488, 4.553, 19.941], [5.571, 4.56, 23.571], [1.617, 6.312, 23.203], [1.625, 1.248, 19.544], [0.364, 2.806, 21.615], [6.94, 1.02, 19.575], [0.361, 2.923, 19.409], [5.615, 6.307, 21.615], [9.905, 0.515, 14.511], [0.365, 6.306, 21.617], [10.026, 10.794, 17.688], [7.057, 4.718, 19.244], [2.763, 1.063, 23.622], [8.336, 2.805, 21.807], [4.481, 8.066, 19.922], [0.326, 8.057, 23.578], [0.321, 1.062, 23.573], [7.475, 9.698, 17.891], [5.739, 6.288, 19.548], [3.496, 4.17, 16.259], [9.453, 1.056, 22.098], [9.54, 2.66, 13.39], [9.909, 6.489, 12.737], [5.798, 4.226, 12.192], [2.995, 2.517, 13.803], [1.67, 4.517, 19.831], [3.964, 2.653, 18.31], [2.947, 8.397, 16.112], [2.557, 4.191, 11.934], [7.613, 6.04, 15.403], [-0.193, 8.7, 13.617], [6.244, 9.668, 15.652], [6.549, 2.704, 17.748], [7.758, 9.529, 14.179], [1.393, 3.428, 17.677], [1.929, 6.504, 18.309], [5.786, 6.795, 12.088], [5.96, 3.07, 15.584], [1.034, 9.636, 15.598], [8.482, 4.644, 12.338], [7.289, 7.538, 16.321], [9.044, 0.301, 12.146], [8.394, 1.118, 10.688], [0.248, 3.083, 15.137]]}, "run_times": ["melt and quench of 2 cells with the learned potential PET-MAD, 64 runs (167 atoms): 3,600 to 5,682 s each on 4 vCPUs (AMD EPYC).", "r²SCAN relaxation, 127 runs (167 atoms): 162 to 1,112 s each on 16 vCPUs (AMD EPYC, Intel Xeon).", "HSE06 single point, 4 runs (167 atoms): 688 to 862 s each on 16 vCPUs (AMD EPYC, Intel Xeon)."]}